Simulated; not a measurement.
{"formula": "Zr4Al2S", "space_group": "C2/m", "property": "plasma frequency and Fermi velocity", "method": {"name": "r²SCAN", "program": "The DFT code and BoltzTraP2 26.3.1", "known_error": "In our tests on 28 metals, its plasma frequencies missed the measured ones by 13% in the median and were mostly too high, most of all in the magnets Fe and FeSn, at 1.7 and 2.6 times the measured."}, "notes": ["BoltzTraP2 interpolated the bands from 1130 irreducible k-points. The sums over the Fermi surface are at 300 K, without spin–orbit coupling. The plasma frequency is Drude's, unscreened. All electrons are taken to have one mean free path λ, which isn't calculated. Correlations that make electrons heavier are left out."], "values": {"plasma_frequency_eV": 3.46, "rms_fermi_velocity_1e5_m_per_s": 3.86, "resistivity_times_mean_free_path_1e-16_ohm_m2": 16.4, "lowest_plasma_frequency_eV": 2.81, "highest_plasma_frequency_eV": 4.41, "resistivity_times_mean_free_path_along_best_axis_1e-16_ohm_m2": 10.3, "resistivity_times_mean_free_path_along_worst_axis_1e-16_ohm_m2": 24.2}, "structure": {"cell": {"a": 11.359, "b": 3.685, "c": 8.109, "beta": 124.29}, "sites": [["Zr", "4i", 0.102, 0, 0.3718], ["Zr", "4i", 0.3322, 0, 0.936], ["Al", "4i", 0.3783, 0, 0.3344], ["S", "2a", 0, 0, 0]], "relaxed_in": "r²SCAN", "starting_structure": "a calculated one from the Alexandria database"}, "ground_state": {"method": "r²SCAN", "program": "dft", "energy_above_hull_meV_per_atom": 41, "magnetic_order": "none"}, "notes_on_the_results": {"notes": ["The plasma frequency is 4.41 eV along b, 2.90 at 10° from the normal to the ab plane and 2.81 at 10° from a, with a root mean square of 3.46. On their own k-mesh, these sums have 0.62 states per eV and atom at the Fermi level.", "The resistivity times λ is 10.3 × 10⁻¹⁶ Ω m² along b, 22.2 at 6° from the normal to the ab plane and 24.2 at 6° from a, with a harmonic mean of 16.4."]}, "run_times": {"this_property": ["r²SCAN single point with band energies, 5 runs (7 atoms, 300 k-points): from 8 s (bands at 148 k-points) to 17 s (bands at 1,130 k-points) on 16 vCPUs (AMD EPYC), summing to 53 s.", "BoltzTraP2, band interpolation and Boltzmann transport, 3 runs (7 atoms, 6 bands): from 3 s (148 irreducible k-points) to 6 s (1,130 irreducible k-points) on 4 vCPUs, summing to 13 s.", "Together these used 15 vCPU-minutes."]}}